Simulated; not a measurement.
{"formula": "KNaTlSb", "space_group": "F-43m", "property": "effective masses", "method": {"name": "r²SCAN+rVV10 without spin–orbit coupling or phonons, as the bare bands' conductivity masses, averaged over each edge's carriers at 300 K", "program": "The DFT code and BoltzTraP2 26.3.1", "known_error": "Without spin–orbit coupling, masses in compounds of Tl, Pb, Bi, Po or At can be far off, and in our tests on two lead chalcogenides were about four times the measured ones or more."}, "notes": ["The distance to the next band is the least at one k-point, among the states within 0.1 eV of the edge.", "Spin–orbit coupling on its heavy atoms can change the masses markedly.", "The remaining notes are on the crystal's structure and ground state.", "With spin–orbit coupling a gap in r²SCAN+rVV10 is usually too narrow, so it needn't be nearer the real one than the gap without."], "caution": "The crystal's structure or ground state is in some doubt; see the notes after the results.", "structure": {"cell": {"a": 7.866}, "sites": [["K", "4a", 0, 0, 0], ["Na", "4c", 0.25, 0.25, 0.25], ["Tl", "4d", 0.75, 0.75, 0.75], ["Sb", "4b", 0.5, 0.5, 0.5]], "relaxed_in": "r²SCAN+rVV10", "starting_structure": "a calculated one from the Alexandria database"}, "values": {"electron_mass_mₑ": 0.38, "electron_density_of_states_mass_mₑ": 1.4, "effective_density_of_conduction_states_at_300_K_per_cm3": 4.3e+19, "conduction_bottom_at": "X", "distance_to_the_next_conduction_band_eV": 0.87, "hole_mass_mₑ": 0.32, "hole_density_of_states_mass_mₑ": 1.1, "effective_density_of_valence_states_at_300_K_per_cm3": 3.1e+19, "valence_top_at": "W", "distance_to_the_next_valence_band_eV": 2.31}, "ground_state": {"method": "r²SCAN+rVV10", "program": "dft", "energy_above_hull_meV_per_atom": 75, "magnetic_order": "none"}, "notes_on_the_results": {"notes": ["The remaining notes are on the crystal's structure and ground state.", "In r²SCAN+rVV10, a gap as narrow as this crystal's is often half the real one, or less."]}, "run_times": {"this_property": ["r²SCAN+rVV10 single point with band energies, 6 runs (4 atoms, 6×6×6 k-mesh): from 6 s (bands at 22 k-points) to 27 s (bands at 320 k-points) on 4 vCPUs (Intel Xeon), summing to 1.7 min.", "BoltzTraP2, band interpolation and Boltzmann transport (4 atoms, 4 bands, 604 irreducible k-points): 20 s on 4 vCPUs (AMD EPYC).", "Together these used 8.2 vCPU-minutes."]}}